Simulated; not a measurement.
{"title": "On YF₃(010), one Y atom takes 2 OCH₃ in exchange for the surface's halide", "sort": "ligand exchange", "process": "A model of a step in thermal atomic layer etching. Materials and reagents are varied systematically, so this pair needn't be a known or workable etch.", "surface": "YF₃(010). The reacting atom is one of the top Y atoms, chosen for its low coordination. It starts with 8 F as neighbours, of which no F is terminal.", "notation": "Each energy is that of its equation's right side less the left, so it's negative where energy is released. What isn't in square brackets is a gas.", "series": [{"series": "On fluorides and fluorinated surfaces, a metal atom takes 2 OCH₃ in exchange for the surface's halide", "what_changes": "the surface", "here": "YF₃(010)"}, {"series": "On YF₃(010), one Y atom takes 2 of an anionic ligand in exchange for the surface's halide", "what_changes": "the ligand", "here": "OCH₃"}, {"series": "On YF₃(010), one Y atom takes one OCH₃ after another", "what_changes": "their number", "here": 2}], "method": {"slab": "The slab was cut from the crystal, at r²SCAN+rVV10's lattice, as a stoichiometric and nonpolar one whose ending the learned potential PET-MAD chose. Both its sides were relaxed in r²SCAN+rVV10 before its lowest atoms were held. For this record DFT relaxed all but the 36 held atoms of the slab's 144 (Y₃₆F₁₀₈), in a periodic cell of 13.02 by 13.46 Å at 71° (1.66 nm²) that is 30 Å high.", "dft": "Plane-wave PAW DFT in our DFT code, with a cutoff of 570 eV (around which the plane waves fade out), the Γ point alone, Gaussian smearing of 0.02 eV and a dipole correction. Each gas is one molecule in a box, at the same cutoff. Structures were converged on r²SCAN+rVV10's own forces, to 0.03 eV/Å unless a doubt says otherwise, by our optimiser, in which a learned potential only chooses the next point. Each energy is then a single point with a search for lower electronic states, magnetic ones included. The values in HSE06-D3(BJ), rev-vdW-DF2, RPBE and ωB97M-V are such single points on r²SCAN+rVV10's structures, and not those methods' own minima or saddles. RPBE has no dispersion term, so can put a state that dispersion binds, as it does a large adsorbed molecule, far too high. VASP 6.6.1 repeated r²SCAN+rVV10's single points, with its own PAW datasets and a cutoff of 600 eV.", "search": "Each changed surface was searched with the potential PET-MAD-S 1.6, learned from r²SCAN without spin, with D3(BJ) added, in 144 to 480 relaxations from random starts, short hot dynamics, ligands placed anew and hops of anions. Only forms in which every ligand is whole and bonded to the reacting atom, and no other metal atom has moved by over 1.6 Å, were counted. Those counts include a deeper search, from new starts and with more moves of anions, for the surface with 2 OCH₃ on its Y atom and 2 F fewer and the surface without its Y atom and 3 F. The vacancy was also searched without the limit on moves, which gained 0.1 eV at most. Molecules' shapes and spins were searched with the learned potential OrbMol-v2. DFT relaxed the lowest one or few of each, and its own lowest is given. A lower form may exist.", "crystal": "The bulk crystal is YF₃ in the space group Pnma, relaxed in r²SCAN+rVV10, with a 4×3×5 mesh of k-points."}, "known_errors": ["This sort missed our check against the temperatures at which chlorosilanes and TiCl₄ begin to etch fluoride powders, which tests only an order. Over 17 cases, the energy of an atom's whole removal from one flat face in r²SCAN+rVV10 put 28 of 38 like pairs (74%) in the measured order, where the mark was 75% and chance gives 50%. Those cases rest on seven slabs, and no other ligand or sort of surface was tested.", "A search with twice the effort and another seed led DFT to a form of one of the changed surfaces over 0.1 eV lower in 11 of 46 repeated cases (by up to 1.33 eV). Those repeats were made without any deeper search. On halides, slabs with 1.5 to 2.1 times the atoms changed 12 cases' energies by 0.076 eV on average (2.1% of their mean size), and by at most 0.22. VASP, on the same structures and where it found the same total moments, changed 26 cases' energies by 0.035 eV on average (1.3% of their mean size), and by at most 0.18. A finer k-mesh changed 24 cases' energies by 0.007 eV on average (0.2% of their mean size), and by at most 0.08.", "With two or more ligands on the atom, one search alone can miss a far lower form. ", "Molecules and crystals passed our check of the changes between like cases, against measured or tabulated enthalpies, which include the vibrations that these energies lack. r²SCAN+rVV10's mean errors, with their shares of the enthalpies' mean size, were 0.17 eV (5%) for 19 sublimations of halides, 0.10 eV (9%) for 13 gaseous dimers and adducts, 0.31 eV (33%) for 9 gas reactions that each exchange two to four F for Cl (half of it from InF₃ alone) and 0.33 eV (35%) for 4 reactions that form gaseous acetylacetonates. In the first two groups its values mostly lie above the enthalpies. On r²SCAN+rVV10's structures the four shares were 4, 8, 50 and 52% in HSE06-D3(BJ); 11, 10, 39 and 46% in rev-vdW-DF2; 43, 42, 41 and 53% in RPBE; 4, 5, 35 and 24% in ωB97M-V.", "Energies are electronic ones, extrapolated to no smearing, with no zero-point, thermal or entropy terms and no spin–orbit coupling. They hold for this slab and coverage, and the slab's size wasn't varied for this case.", "These are differences between minima. No barrier was calculated, nor any decomposition of the ligands, and each gas is the one written molecule, though some would condense or form larger ones."], "values": [{"quantity": "energy to take up the last ligand from its acid", "definition": "[the surface with 1 OCH₃ on its Y atom and 1 F fewer] + CH₃OH → [the surface with 2 OCH₃ on its Y atom and 2 F fewer] + HF", "eV": {"r²SCAN+rVV10": 0.52, "HSE06-D3(BJ)": 0.46, "rev-vdW-DF2": 0.49, "RPBE": 0.81, "ωB97M-V": 0.49, "r²SCAN+rVV10 in VASP": 0.51}, "agreement": "The 4 methods with dispersion agree on the sign, and span 0.06 eV, or 12% of r²SCAN+rVV10's value. RPBE, without dispersion, has the same sign as r²SCAN+rVV10."}, {"quantity": "energy for the atom to leave with its ligands", "definition": "[the surface with 2 OCH₃ on its Y atom and 2 F fewer] → [the surface without its Y atom and 3 F] + YF(OCH₃)₂", "eV": {"r²SCAN+rVV10": 6.68, "HSE06-D3(BJ)": 6.11, "rev-vdW-DF2": 5.72, "RPBE": 3.11, "ωB97M-V": 6.79, "r²SCAN+rVV10 in VASP": 6.69}, "agreement": "The 4 methods with dispersion agree on the sign, and span 1.07 eV, or 16% of r²SCAN+rVV10's value. RPBE, without dispersion, has the same sign as r²SCAN+rVV10."}, {"quantity": "energy for the atom to leave as its plain halide", "definition": "[the starting surface] → [the surface without its Y atom and 3 F] + YF₃", "eV": {"r²SCAN+rVV10": 6.57, "HSE06-D3(BJ)": 5.97, "rev-vdW-DF2": 5.6, "RPBE": 3.51, "ωB97M-V": 6.66, "r²SCAN+rVV10 in VASP": 6.56}, "agreement": "The 4 methods with dispersion agree on the sign, and span 1.06 eV, or 16% of r²SCAN+rVV10's value. RPBE, without dispersion, has the same sign as r²SCAN+rVV10."}, {"quantity": "energy of the whole removal from this site", "definition": "[the starting surface] + 2 CH₃OH → [the surface without its Y atom and 3 F] + YF(OCH₃)₂ + 2 HF", "eV": {"r²SCAN+rVV10": 7.72, "HSE06-D3(BJ)": 7.05, "rev-vdW-DF2": 6.7, "RPBE": 4.72, "ωB97M-V": 7.78, "r²SCAN+rVV10 in VASP": 7.7}, "agreement": "The 4 methods with dispersion agree on the sign, and span 1.08 eV, or 14% of r²SCAN+rVV10's value. RPBE, without dispersion, has the same sign as r²SCAN+rVV10."}, {"quantity": "energy of the whole removal from the bulk crystal", "definition": "[one Y atom's share of the bulk crystal] + 2 CH₃OH → YF(OCH₃)₂ + 2 HF", "eV": {"r²SCAN+rVV10": 5.97, "HSE06-D3(BJ)": 5.57, "rev-vdW-DF2": 5.22, "RPBE": 3.83, "ωB97M-V": 5.94}, "agreement": "The 4 methods with dispersion agree on the sign, and span 0.75 eV, or 13% of r²SCAN+rVV10's value. RPBE, without dispersion, has the same sign as r²SCAN+rVV10."}, {"quantity": "energy to take up the last ligand from another reagent", "definition": "[the surface with 1 OCH₃ on its Y atom and 1 F fewer] + Si(CH₃)₃(OCH₃) → [the surface with 2 OCH₃ on its Y atom and 2 F fewer] + SiF(CH₃)₃", "eV": {"r²SCAN+rVV10": -0.03, "HSE06-D3(BJ)": -0.04, "rev-vdW-DF2": -0.01, "RPBE": 0.19, "ωB97M-V": -0.02, "r²SCAN+rVV10 in VASP": -0.03}, "agreement": "The 4 methods with dispersion agree on the sign, and span 0.03 eV."}, {"quantity": "energy of the whole removal from this site by that reagent", "definition": "[the starting surface] + 2 Si(CH₃)₃(OCH₃) → [the surface without its Y atom and 3 F] + YF(OCH₃)₂ + 2 SiF(CH₃)₃", "eV": {"r²SCAN+rVV10": 6.63, "HSE06-D3(BJ)": 6.03, "rev-vdW-DF2": 5.7, "RPBE": 3.49, "ωB97M-V": 6.75, "r²SCAN+rVV10 in VASP": 6.63}, "agreement": "The 4 methods with dispersion agree on the sign, and span 1.05 eV, or 16% of r²SCAN+rVV10's value. RPBE, without dispersion, has the same sign as r²SCAN+rVV10."}], "states": {"about": "All of these are r²SCAN+rVV10's, unless a key names another method. An atom's number is its place in the cell, and a bonded neighbour is any atom within about 1.3 times the sum of the covalent radii. A slab's gap and edges are those of the whole thin slab at its k-points, surface states and underside included, so they aren't the material's own. Where a molecule has no bound empty level, its LUMO is a state of its box. The dipole is the whole cell's, and is positive where its positive end is on top. Numbers differ from state to state. Positions are those of the reacting atom, its ligands and their bonded neighbours, or of the atoms around a vacancy, with the vacuum along +z.", "each": [{"state": "the starting surface", "formula": "Y₃₆F₁₀₈", "bonded_neighbours_Å": {"Y27": "8 F at 2.22 to 2.46"}, "bonds_that_tie_it_to_the_surface_Å": {"Y27": [2.22, 2.22, 2.26, 2.27, 2.28, 2.32, 2.39, 2.46]}, "bader_charges_e": {"Y27": 2.43}, "gap_eV": {"r²SCAN+rVV10": 7.86, "HSE06-D3(BJ)": 9.2}, "band_edges_from_the_vacuum_eV": {"r²SCAN+rVV10": {"highest_filled": -9.48, "lowest_empty": -1.62}, "HSE06-D3(BJ)": {"highest_filled": -10.58, "lowest_empty": -1.39}}, "dipole_e_Å": 0.01, "positions_Å": "Y27 10.50 5.57 14.11; F57 12.57 6.51 14.15; F61 10.30 7.43 12.80; F67 8.23 6.51 14.16; F95 11.31 3.32 14.16; F101 11.38 5.33 11.98; F102 9.23 4.24 12.80; F124 10.25 7.39 15.37; F128 9.29 4.20 15.37"}, {"state": "the surface with 1 OCH₃ on its Y atom and 1 F fewer", "formula": "Y₃₆CH₃OF₁₀₇", "other_starts_relaxed_by_dft_lie_higher_by_eV": [0.32, 0.32], "bonded_neighbours_Å": {"Y27": "F127 2.23, F102 2.27, F57 2.28, F61 2.29, F101 2.34, F95 2.40, F67 2.43, O144 2.28"}, "bonds_that_tie_it_to_the_surface_Å": {"Y27": [2.23, 2.27, 2.28, 2.29, 2.34, 2.4, 2.43]}, "ligands'_bonds_to_metal_atoms_Å": ["OCH₃: O144–Y11 2.26, O144–Y27 2.28"], "rise_from_its_starting_place_Å": 0.01, "bader_charges_e": {"Y27": 2.41, "O144": -1.28, "sum over the ligands": -0.73}, "gap_eV": {"r²SCAN+rVV10": 5.69, "HSE06-D3(BJ)": 6.74}, "dipole_e_Å": 0.17}, {"state": "the surface with 2 OCH₃ on its Y atom and 2 F fewer", "formula": "Y₃₆C₂H₆O₂F₁₀₆", "other_starts_relaxed_by_dft_lie_higher_by_eV": [0.06, 0.31, 0.32], "bonded_neighbours_Å": {"Y27": "F102 2.27, F57 2.29, F61 2.29, F101 2.34, F95 2.39, F67 2.45, O148 2.27, O143 2.29"}, "bonds_that_tie_it_to_the_surface_Å": {"Y27": [2.27, 2.29, 2.29, 2.34, 2.39, 2.45]}, "ligands'_bonds_to_metal_atoms_Å": ["OCH₃: O143–Y11 2.26, O143–Y27 2.29", "OCH₃: O148–Y27 2.27, O148–Y28 2.27"], "rise_from_its_starting_place_Å": 0.02, "bader_charges_e": {"Y27": 2.38, "O143": -1.28, "O148": -1.28, "sum over the ligands": -1.47}, "gap_eV": {"r²SCAN+rVV10": 5.63, "HSE06-D3(BJ)": 6.67}, "band_edges_from_the_vacuum_eV": {"r²SCAN+rVV10": {"highest_filled": -6.95, "lowest_empty": -1.31}, "HSE06-D3(BJ)": {"highest_filled": -7.77, "lowest_empty": -1.1}}, "dipole_e_Å": 0.32, "positions_Å": "Y11 9.03 8.75 14.11; Y27 10.49 5.57 14.13; Y28 9.04 2.39 14.13; F57 12.58 6.52 14.16; F61 10.31 7.44 12.81; F67 8.23 6.51 14.11; F95 11.29 3.31 14.14; F101 11.38 5.33 11.97; F102 9.23 4.24 12.80; O143 10.18 7.38 15.50; C144 11.02 7.79 16.56; H145 11.02 8.88 16.67; H146 10.67 7.36 17.51; H147 12.05 7.45 16.42; O148 9.31 4.19 15.49; C149 8.44 4.59 16.53; H150 7.47 4.09 16.47; H151 8.87 4.34 17.51; H152 8.28 5.68 16.52"}, {"state": "CH₃OH", "formula": "CH₄O", "bonded_neighbours_Å": {"H1": "O2 0.96"}, "bader_charges_e": {"H1": 0.56, "O2": -1.11}}, {"state": "HF", "formula": "HF", "bonded_neighbours_Å": {"H1": "F2 0.92"}, "bader_charges_e": {"H1": 0.72, "F2": -0.72}}, {"state": "the surface without its Y atom and 3 F", "formula": "Y₃₅F₁₀₅", "other_starts_relaxed_by_dft_lie_higher_by_eV": [0.08, 0.15], "bonded_neighbours_Å": {"F100": "Y27 2.15, Y29 2.22", "F60": "Y11 2.14, Y12 2.28", "F99": "Y12 2.16, Y26 2.18", "F124": "Y11 2.20, Y30 2.24", "F93": "Y25 2.17, Y27 2.21", "Y27": "F100 2.15, F96 2.20, F93 2.21, F103 2.22, F107 2.28, F125 2.28, F102 2.41", "Y11": "F60 2.14, F124 2.20, F70 2.23, F121 2.24, F64 2.25, F66 2.28, F57 2.48", "F56": "Y8 2.17, Y34 2.24"}, "gap_eV": {"r²SCAN+rVV10": 7.24, "HSE06-D3(BJ)": 8.47}, "dipole_e_Å": 0.33, "positions_Å": "Y11 9.01 8.77 13.99; Y27 9.16 2.35 14.03; F56 13.67 7.05 15.16; F60 10.40 7.58 12.88; F93 11.24 2.96 14.44; F99 11.41 5.34 11.85; F100 9.31 4.11 12.81; F124 8.19 6.81 14.54"}, {"state": "YF(OCH₃)₂", "formula": "YC₂H₆O₂F", "bonded_neighbours_Å": {"Y1": "F2 2.02, O3 2.02, O8 2.02"}, "bader_charges_e": {"Y1": 2.25, "F2": -0.79, "O3": -1.31, "O8": -1.31}, "homo_lumo_gap_eV": {"r²SCAN+rVV10": 4.37, "HSE06-D3(BJ)": 5.12}, "positions_Å": "Y1 9.56 9.41 7.92; F2 10.28 9.18 6.04; O3 8.18 8.11 8.62; C4 7.24 7.22 9.13; H5 6.22 7.58 8.96; H6 7.33 6.23 8.66; H7 7.37 7.09 10.22; O8 10.29 10.88 9.09; C9 10.79 11.88 9.92; H10 10.13 12.76 9.93; H11 10.88 11.53 10.96; H12 11.78 12.22 9.60"}, {"state": "YF₃", "formula": "YF₃", "bonded_neighbours_Å": {"Y1": "F2 1.99, F4 1.99, F3 1.99"}, "bader_charges_e": {"Y1": 2.32, "F4": -0.77}}, {"state": "Si(CH₃)₃(OCH₃)", "formula": "SiC₄H₁₂O", "bonded_neighbours_Å": {"Si1": "O14 1.65, C6 1.86, C10 1.87, C2 1.87"}, "bader_charges_e": {"Si1": 3.05, "C10": -0.73, "O14": -1.42}}, {"state": "SiF(CH₃)₃", "formula": "SiC₃H₉F", "bonded_neighbours_Å": {"Si1": "F2 1.61, C11 1.86, C3 1.86, C7 1.86"}, "bader_charges_e": {"Si1": 3.06, "F2": -0.88, "C11": -0.75}}]}, "run_times": ["r²SCAN+rVV10 relaxation in our DFT code, with the learned potential PET-MAD choosing the steps, 14 runs (140 to 152 atoms): 48 to 766 s each on 16 vCPUs (AMD EPYC, Intel Xeon).", "r²SCAN+rVV10 single point in our DFT code, with a search for lower electronic states, 14 runs (140 to 152 atoms): 97 to 541 s each on 16 vCPUs (AMD EPYC, Intel Xeon, Intel Xeon 6975P-C).", "search for low forms with the learned potential PET-MAD and D3(BJ), 7 runs (140 to 152 atoms): 2,234 to 5,103 s each on 16 vCPUs (AMD EPYC).", "search for low forms with the learned potential PET-MAD and D3(BJ) (144 atoms): 2,673 s on 32 vCPUs (AMD EPYC).", "rev-vdW-DF2 single point in our DFT code, with a search for lower electronic states, 5 runs (140 to 152 atoms): 47 to 583 s each on 16 vCPUs (AMD EPYC, Intel Xeon).", "RPBE single point in our DFT code, with a search for lower electronic states, 5 runs (140 to 152 atoms): 35 to 219 s each on 16 vCPUs (AMD EPYC, Intel Xeon).", "HSE06-D3(BJ) single point in our DFT code, with a search for lower electronic states, 2 runs (140 to 144 atoms): 19 to 22 s each on one H200.", "ωB97M-V single point in our DFT code, with a search for lower electronic states, 2 runs (140 to 144 atoms): 54 s each on one H200.", "HSE06-D3(BJ) single point in our DFT code, with a search for lower electronic states (148 atoms): 1,304 s on 16 vCPUs (Intel Xeon).", "a run of our DFT code that needed more memory (148 atoms): 1,833 s on 16 vCPUs (Intel Xeon).", "ωB97M-V single point in our DFT code, with a search for lower electronic states, 3 runs (140 to 152 atoms): 56 to 104 s each on one H100.", "HSE06-D3(BJ) single point in our DFT code, with a search for lower electronic states, 2 runs (140 to 152 atoms): 21 to 33 s each on one H100.", "search for a molecule's low forms with the learned potential OrbMol-v2, 6 runs (2 to 18 atoms): 9 to 34 s each on 8 vCPUs (AMD EPYC, Intel Xeon).", "r²SCAN+rVV10 relaxation of a molecule in our DFT code, with the learned potential OrbMol-v2 choosing the steps, 6 runs (2 to 18 atoms): 12 to 43 s each on 16 vCPUs (AMD EPYC, Intel Xeon).", "r²SCAN+rVV10 single point of a molecule in our DFT code, with a search for lower electronic states, 5 runs (2 to 18 atoms): 32 to 57 s each on 8 vCPUs (AMD EPYC).", "rev-vdW-DF2 single point of a molecule in our DFT code, with a search for lower electronic states, 6 runs (2 to 18 atoms): 18 to 168 s each on 8 vCPUs (AMD EPYC, Intel Xeon).", "RPBE single point of a molecule in our DFT code, with a search for lower electronic states, 6 runs (2 to 18 atoms): 9 to 116 s each on 8 vCPUs (AMD EPYC, Intel Xeon).", "HSE06-D3(BJ) single point of a molecule in our DFT code, with a search for lower electronic states, 4 runs (2 to 14 atoms): 19 to 38 s each on 8 vCPUs (AMD EPYC).", "ωB97M-V single point of a molecule in our DFT code, with a search for lower electronic states, 3 runs (2 to 6 atoms): 66 to 103 s each on 8 vCPUs (AMD EPYC).", "a run of our DFT code that needed more memory, 2 runs (12 to 14 atoms): 55 to 62 s each on 8 vCPUs (AMD EPYC).", "r²SCAN+rVV10 single point of a molecule in our DFT code, with a search for lower electronic states (12 atoms): 44 s on 16 vCPUs (AMD EPYC).", "HSE06-D3(BJ) single point of a molecule in our DFT code, with a search for lower electronic states (12 atoms): 46 s on 16 vCPUs (AMD EPYC).", "ωB97M-V single point of a molecule in our DFT code, with a search for lower electronic states (12 atoms): 250 s on 16 vCPUs (Intel Xeon).", "HSE06-D3(BJ) single point of a molecule in our DFT code, with a search for lower electronic states (18 atoms): 10 s on one H200.", "ωB97M-V single point of a molecule in our DFT code, with a search for lower electronic states, 2 runs (14 to 18 atoms): 18 to 20 s each on one H200.", "r²SCAN+rVV10 single point of the bulk crystal in our DFT code, with a search for lower electronic states (16 atoms): 11 s on 16 vCPUs (AMD EPYC).", "rev-vdW-DF2 single point of the bulk crystal in our DFT code, with a search for lower electronic states (16 atoms): 7 s on 16 vCPUs (AMD EPYC).", "RPBE single point of the bulk crystal in our DFT code, with a search for lower electronic states (16 atoms): 6 s on 16 vCPUs (AMD EPYC).", "HSE06-D3(BJ) single point of the bulk crystal in our DFT code, with a search for lower electronic states (16 atoms): 19 s on one H100.", "ωB97M-V single point of the bulk crystal in our DFT code, with a search for lower electronic states (16 atoms): 21 s on one H100."]}